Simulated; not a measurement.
{"formula": "TiGa2Al", "space_group": "I4/mmm", "property": "plasma frequency and Fermi velocity", "method": {"name": "r²SCAN", "program": "The DFT code and BoltzTraP2 26.3.1", "known_error": "In our tests on 28 metals, its plasma frequencies missed the measured ones by 13% in the median and were mostly too high, most of all in the magnets Fe and FeSn, at 1.7 and 2.6 times the measured."}, "notes": ["BoltzTraP2 interpolated the bands from 301 irreducible k-points. The sums over the Fermi surface are at 300 K, without spin–orbit coupling. The plasma frequency is Drude's, unscreened. All electrons are taken to have one mean free path λ, which isn't calculated. Correlations that make electrons heavier are left out."], "structure": {"cell": {"a": 3.795, "c": 8.51}, "sites": [["Ti", "2a", 0, 0, 0], ["Ga", "4d", 0, 0.5, 0.25], ["Al", "2b", 0, 0, 0.5]], "relaxed_in": "r²SCAN", "starting_structure": "a calculated one from the Open Quantum Materials Database"}, "values": {"plasma_frequency_eV": 4.57, "rms_fermi_velocity_1e5_m_per_s": 5.85, "resistivity_times_mean_free_path_1e-16_ohm_m2": 14.5, "lowest_plasma_frequency_eV": 4.41, "highest_plasma_frequency_eV": 4.65, "resistivity_times_mean_free_path_along_best_axis_1e-16_ohm_m2": 13.9, "resistivity_times_mean_free_path_along_worst_axis_1e-16_ohm_m2": 14.8}, "ground_state": {"method": "r²SCAN", "program": "dft", "energy_above_hull_meV_per_atom": 48, "magnetic_order": "none"}, "notes_on_the_results": {"notes": ["The plasma frequency is 4.65 eV in the ab plane and 4.41 along c, with a root mean square of 4.57. On their own k-mesh, these sums have 0.36 states per eV and atom at the Fermi level.", "The resistivity times λ is 14.8 × 10⁻¹⁶ Ω m² in the ab plane and 13.9 along c, with a harmonic mean of 14.5.", "The remaining notes are on the crystal's structure and ground state.", "The crystal lies 48 meV per atom above another structure of this formula, one from OQMD in space group I-4m2."]}, "run_times": {"this_property": ["r²SCAN single point with band energies, 3 runs (4 atoms, 864 k-points): from 9 s (bands at 114 k-points) to 19 s (bands at 301 k-points) on 4 vCPUs (Intel Xeon), summing to 38 s.", "BoltzTraP2, band interpolation and Boltzmann transport, 2 runs (4 atoms, 3 bands): 6 s (301 irreducible k-points) and 7 s (114 irreducible k-points) on 4 vCPUs (AMD EPYC).", "Together these used 3.4 vCPU-minutes."]}}